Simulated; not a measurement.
{"formula": "Gd3Ni2", "space_group": "C2/m", "property": "plasma frequency and Fermi velocity", "method": {"name": "r²SCAN", "program": "The DFT code and BoltzTraP2 26.3.1", "known_error": "In our tests on 28 metals, its plasma frequencies missed the measured ones by 13% in the median and were mostly too high, most of all in the magnets Fe and FeSn, at 1.7 and 2.6 times the measured."}, "notes": ["BoltzTraP2 interpolated the bands from 760 irreducible k-points. The sums over the Fermi surface are at 300 K, without spin–orbit coupling. The plasma frequency is Drude's, unscreened. All electrons are taken to have one mean free path λ, which isn't calculated. Correlations that make electrons heavier are left out.", "These are the figures of the magnetic order that is given, and can change much with that order.", "The remaining notes are on the crystal's structure and ground state.", "r²SCAN can choose the wrong magnetic order in a metal."], "caution": "The crystal's structure or ground state is in some doubt; see the notes after the results.", "structure": {"cell": {"a": 13.396, "b": 3.721, "c": 9.722, "beta": 107.96}, "sites": [["Gd", "4i", 0.1005, 0, 0.1772], ["Gd", "4i", 0.357, 0, 0.1305], ["Gd", "4i", 0.3682, 0, 0.4992], ["Ni", "4i", 0.0371, 0, 0.6394], ["Ni", "4i", 0.2399, 0, 0.727]], "relaxed_in": "r²SCAN", "starting_structure": "a measured one from the Crystallography Open Database"}, "values": {"plasma_frequency_eV": 2.55, "rms_fermi_velocity_1e5_m_per_s": 2.63, "resistivity_times_mean_free_path_1e-16_ohm_m2": 21.8, "lowest_plasma_frequency_eV": 2.1, "highest_plasma_frequency_eV": 2.99, "resistivity_times_mean_free_path_along_best_axis_1e-16_ohm_m2": 16.1, "resistivity_times_mean_free_path_along_worst_axis_1e-16_ohm_m2": 29.7, "spin_polarisation_of_current_percent": 2}, "ground_state": {"method": "r²SCAN", "program": "dft", "energy_above_hull_meV_per_atom": 0, "magnetic_order": "ferromagnetic"}, "notes_on_the_results": {"notes": ["The plasma frequency is 2.99 eV along b, 2.49 at 12° from the normal to the bc plane and 2.10 at 12° from c, with a root mean square of 2.55.", "The resistivity times λ is 16.1 × 10⁻¹⁶ Ω m² along b, 23.8 at 9° from the normal to the bc plane and 29.7 at 9° from c, with a harmonic mean of 21.8.", "The mean plasma frequency is 1.82 eV for the majority spin and 1.79 eV for the minority spin, which add in squares. In these sums the two spins have 0.47 and 0.36 states per eV and atom, with root-mean-square velocities of 2.48 and 2.82 × 10⁵ m/s. With one relaxation time, the current's spin polarisation is 2%, in favour of the majority spin.", "The remaining notes are on the crystal's structure and ground state.", "Learned potentials relaxed some other structures of this formula and put them higher, and DFT didn't calculate them, so one may still be lower."]}, "run_times": {"this_property": ["r²SCAN single point with band energies, 9 runs (10 atoms, 640 k-points, spin-polarised): from 48 s (bands at 262 k-points) to 1.9 min (bands at 253 k-points) on 16 vCPUs (AMD EPYC), summing to 12 min.", "BoltzTraP2, band interpolation and Boltzmann transport, 3 runs (10 atoms, 17 bands): from 4 s (111 irreducible k-points) to 9 s (760 irreducible k-points) on 4 vCPUs (AMD EPYC), summing to 18 s.", "Together these used 3.2 vCPU-hours."]}}